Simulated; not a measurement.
{"formula": "Mo3Si", "space_group": "Pm-3n", "property": "the elastic constants, and the bulk, shear and Young's moduli", "method": {"name": "small strains, starting from the crystal as relaxed in r²SCAN+D3", "program": "our DFT code", "run_in": "r²SCAN+D3", "as_run": ["Our DFT code strained the relaxed crystal, in r²SCAN+D3."], "in_general": "The cell is strained slightly along each independent direction, its atoms are relaxed, and the elastic constants are read from the stresses, in the ground state's own method and magnetic order. The moduli are Hill's means for a dense polycrystal at 0 K. They say how a perfect crystal gives at first, and nothing of when it yields or breaks. Our DFT code, VASP or ABINIT gives the forces and stresses, and our own scripts fit the constants to them. Outside our DFT code they also relax the atoms, and they correct VASP's stress for its cutoff."}, "notes": ["Our DFT code strained the relaxed crystal, in r²SCAN+D3."], "structure": {"cell": {"a": 4.863}, "sites": [["Mo", "6c", 0.25, 0, 0.5], ["Si", "2a", 0, 0, 0]], "relaxed_in": "r²SCAN+D3", "starting_structure": "a measured one from the Crystallography Open Database"}, "values": {"bulk_modulus_in_GPa": 274, "shear_modulus_in_GPa": 146, "Young's_modulus_in_GPa": 372}, "notes_on_the_results": {"notes": ["Elastic constants in GPa (atoms relaxed under strains of about 2%): C₁₁ = 518, C₁₂ = 152, C₄₄ = 125.", "A polycrystal, by Hill's mean: bulk modulus 274 GPa, shear modulus 146 GPa, Young's modulus 372 GPa, Poisson's ratio 0.27."]}, "run_times": {"this_calculation": ["Our DFT code, r²SCAN+D3 relaxation in a fixed cell for the elastic constants, 2 runs (8 atoms, 14×14×14 k-mesh, 4 steps): 43 to 45 s each on 16 vCPUs (AMD EPYC)."]}}